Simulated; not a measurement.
{"formula": "Mg3Si6As8", "space_group": "P4_332", "property": "elastic stiffness", "method": {"name": "r²SCAN, from the stresses under strains of about 1% with the atoms relaxed, at 0 K", "program": "dft", "known_error": "In our tests of r²SCAN on semiconductors and insulators without moments, the bulk modulus was typically 6% from the measured one (167 crystals), and the shear modulus 4%, mostly too high (57)."}, "notes": ["The constants are the independent ones, in Voigt's notation.", "The first three moduli are a polycrystal's, as Hill's means of Reuss's and Voigt's bounds, and they give the sound speeds and the Debye temperature. The hydrostatic bulk modulus is a single crystal's, in the limit of zero pressure. The minimum conductivity is Cahill's estimate of what vibrations alone would carry in the same solid fully disordered, at high temperature, and isn't the crystal's.", "An elastically stable crystal can still have unstable vibrations.", "The remaining notes are on the crystal's structure and ground state.", "The gap in r²SCAN is typically 20 to 30% too narrow, by our tests."], "values": {"bulk_modulus_GPa": 50.5, "shear_modulus_GPa": 29.6, "young_modulus_GPa": 74.4, "poisson_ratio": 0.25, "elastically_stable": true, "elastic_constants_GPa": {"C11": 79.8, "C12": 35.9, "C44": 36.2}, "density_g_per_cm3": 3.53, "hydrostatic_bulk_modulus_GPa": 50.5, "bulk_modulus_bounds_GPa": [50.5, 50.5], "shear_modulus_bounds_GPa": [28.8, 30.5], "universal_anisotropy_index": 0.3, "bulk_over_shear_modulus": 1.7, "young_moduli_along_x_y_z_GPa": [57.5, 57.5, 57.5], "linear_compressibilities_along_x_y_z_per_TPa": [6.6, 6.6, 6.6], "longitudinal_sound_speed_km_per_s": 5.05, "transverse_sound_speed_km_per_s": 2.9, "mean_sound_speed_km_per_s": 3.22, "debye_temperature_K": 336, "minimum_lattice_thermal_conductivity_W_per_m_K": 0.74}, "structure": {"cell": {"a": 11.657}, "sites": [["Mg", "4a", 0.125, 0.125, 0.125], ["Mg", "8c", 0.4893, 0.4893, 0.4893], ["Si", "24e", 0.051, 0.3208, 0.4184], ["As", "8c", 0.3554, 0.3554, 0.3554], ["As", "24e", 0.111, 0.1345, 0.3721]], "relaxed_in": "r²SCAN", "starting_structure": "a calculated one from the Open Quantum Materials Database"}, "ground_state": {"method": "r²SCAN", "program": "dft", "energy_above_hull_meV_per_atom": 0, "magnetic_order": "none"}, "run_times": {"this_property": ["r²SCAN relaxation in a fixed cell for the elastic constants, 3 runs (68 atoms, 3×3×3 k-mesh): from 82 s (3 steps) to 4.7 min (5 steps) on 16 vCPUs (Intel Xeon), summing to 9.7 min."]}}